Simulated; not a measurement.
{"material": "amorphous Si₅₈H₄₂ at 1.839 g/cm³", "nominal_atomic_percent": {"H": 42.0, "Si": 58.0}, "how_its_cells_were_made": "Learned potentials (NEPs) cooled 6 melts of about 143 atoms (starting temperature 2100 to 2500 K) at 4.6 to 22 K/ps, at the stated density. Of several coolings of each, the amorphous one of lowest energy was annealed by the learned potential PET-MAD. The amorphous ones were 6 from NEP89. VASP, in r²SCAN+rVV10 without spin, then relaxed each glass's atoms at 0 K. Springs hindered gas molecules from forming while it was hot. The density is an input. So fast a quench leaves far more dangling bonds than a real film has, and the composition may really crystallise or unmix.", "cell": "Number 4 of 6. One cell's values scatter about the glass's.", "atoms_in_the_cell": {"H": 60, "Si": 83}, "structure": {"method": "A learned potential's quench, last relaxed in r²SCAN+rVV10 by our DFT code.", "cubic_cell_side_angstrom": 12.926, "positions_angstrom": {"H": [[8.73, 11.46, 3.59], [1.01, 0.42, 0.78], [1.97, 10.88, 9.32], [6.0, 5.89, 9.92], [10.61, 1.86, 3.62], [7.01, 3.4, 10.34], [5.17, 9.64, 8.82], [7.35, 1.0, 6.45], [4.74, 10.12, 1.25], [10.11, 11.35, 5.55], [8.7, 0.73, 4.54], [4.71, 7.59, 8.84], [4.22, 12.66, 5.16], [3.88, 9.86, 4.74], [7.28, 9.48, 1.3], [11.63, 3.79, 4.45], [0.58, 12.11, 7.29], [0.4, 12.63, 9.29], [2.63, 5.7, 12.21], [5.99, 8.41, 3.02], [11.73, 9.62, 4.88], [6.22, 8.24, 7.3], [1.83, 10.52, 11.69], [7.38, 9.56, 11.18], [2.5, 4.43, 1.16], [8.22, 2.66, 8.12], [9.48, 4.3, 1.91], [0.0, 3.46, 8.95], [1.61, 7.85, 11.86], [3.52, 10.98, 3.22], [1.59, 1.21, 7.8], [0.71, 5.56, 10.62], [2.62, 12.26, 6.84], [8.51, 6.67, 7.29], [3.09, 4.52, 8.62], [9.78, 4.4, 9.5], [4.19, 11.3, 7.49], [1.06, 1.88, 9.98], [2.66, 3.17, 10.87], [7.77, 12.11, 6.31], [10.71, 12.6, 3.81], [0.96, 2.83, 0.35], [6.28, 7.75, 4.99], [6.5, 0.71, 9.43], [12.82, 11.59, 12.53], [7.21, 9.88, 5.62], [7.52, 1.42, 11.25], [8.75, 0.35, 8.3], [10.95, 12.02, 8.1], [0.31, 3.47, 2.58], [1.63, 6.55, 8.02], [2.1, 8.51, 9.73], [0.31, 0.83, 11.52], [11.27, 2.77, 10.77], [5.38, 11.7, 3.42], [4.57, 1.64, 8.79], [11.81, 0.75, 6.67], [5.05, 2.85, 10.8], [7.85, 4.6, 7.63], [9.27, 9.62, 4.12]], "Si": [[2.97, 11.44, 11.99], [5.78, 12.45, 9.94], [4.31, 5.19, 4.06], [0.44, 11.26, 6.09], [9.72, 6.26, 4.34], [1.0, 9.57, 2.02], [7.19, 4.24, 6.35], [11.56, 5.85, 7.61], [0.61, 6.99, 7.01], [5.46, 10.95, 8.17], [12.28, 5.88, 11.13], [9.94, 2.09, 10.61], [12.18, 8.75, 3.49], [10.47, 11.29, 9.32], [0.75, 12.55, 4.09], [0.99, 5.79, 5.04], [8.37, 12.87, 3.32], [3.4, 4.08, 7.23], [7.08, 3.5, 2.75], [8.92, 11.88, 12.8], [10.56, 8.86, 7.57], [11.01, 2.0, 6.82], [4.82, 7.91, 12.02], [7.54, 2.35, 0.76], [5.93, 0.64, 0.7], [4.88, 10.2, 12.68], [3.52, 2.96, 3.76], [8.59, 4.22, 4.46], [10.0, 9.22, 2.88], [11.48, 1.18, 1.18], [5.48, 5.02, 2.01], [9.01, 7.24, 2.41], [3.49, 0.07, 10.29], [12.66, 6.86, 1.63], [1.38, 9.57, 8.97], [12.12, 9.06, 0.57], [2.23, 11.47, 2.7], [10.53, 10.71, 1.26], [12.46, 3.68, 7.55], [6.09, 12.92, 2.93], [3.76, 2.21, 11.17], [3.28, 0.42, 6.09], [3.87, 1.64, 0.45], [10.5, 5.7, 9.67], [8.73, 9.97, 8.44], [12.23, 0.0, 12.23], [6.54, 11.82, 12.15], [6.39, 2.09, 6.18], [8.11, 5.53, 12.16], [11.21, 10.5, 6.08], [6.26, 6.58, 0.4], [3.44, 8.64, 5.46], [1.5, 0.7, 9.2], [10.25, 12.75, 11.11], [9.31, 7.23, 11.0], [9.6, 5.48, 0.98], [5.43, 7.63, 6.21], [9.32, 1.72, 8.4], [6.96, 8.16, 1.92], [2.71, 7.14, 12.57], [5.69, 7.35, 9.93], [9.17, 0.82, 1.3], [11.55, 8.12, 11.37], [11.71, 12.39, 2.72], [4.43, 1.98, 7.36], [5.65, 2.02, 3.96], [12.72, 3.16, 1.21], [2.4, 12.83, 0.85], [9.8, 6.9, 6.56], [1.99, 7.47, 1.85], [12.03, 6.46, 3.87], [10.49, 2.86, 4.71], [7.91, 2.92, 11.43], [5.14, 5.35, 6.22], [11.82, 5.15, 0.34], [11.95, 9.42, 9.44], [2.75, 6.89, 3.97], [1.48, 9.19, 6.68], [7.31, 10.79, 6.79], [3.66, 3.6, 1.58], [1.8, 1.71, 4.81], [7.71, 8.62, 10.05], [1.34, 3.7, 6.05]]}}, "density": {"method": "It's an input.", "g_per_cm3": 1.84}, "pressure": {"method": "The static pressure at that density, in r²SCAN+rVV10 by our DFT code.", "known_error": "It was within 1.5 GPa of VASP's in 19 films. It depends on the quench, and isn't a prediction of a deposited film's stress.", "gpa": 2.0}, "thermal_conductivity": {"method": "Calculated by the harmonic theory of Allen and Feldman, in r²SCAN+rVV10 without spin, by our plane-wave PAW DFT code. That relaxed the cell's atoms again at its volume, to 0.003 eV/Å, and found its force constants by perturbation theory, at 500 eV and the k-point (¼, ¼, ¼). They were interpolated to 4×4×4 wavevectors, with the long-ranged forces of the Born charges. A mode's diffusivity sums its couplings to the others by the heat flux, and we gave that sum's delta function a Gaussian's standard deviation of 1.1 meV, which is four spacings of the lower half of the modes. The modes have Bose–Einstein statistics, and the structure is frozen at every temperature. Anharmonicity, the long free paths of sound waves, any electrons' heat and a film's interfaces are left out.", "known_error": "It failed its check, and can read far too low. For 17 films of silicon nitride, silicon and carbon at room temperature, it gave a median 0.7 of the measured value, and 0.4 to 1.0 for eight in ten. It told them apart no better than one constant does. Hydrogenated silicon came out at a third of the measured value, and a bulk diamond-like carbon at under a tenth. Three carbon films read 0.8 to 1.5 at room temperature, and 0.4 to 0.9 at 100 K.", "at_300_k_w_per_m_k": 0.441, "along_x_y_and_z_at_300_k_w_per_m_k": [0.433, 0.455, 0.435], "by_temperature_w_per_m_k": {"100 K": 0.276, "150 K": 0.346, "200 K": 0.391, "250 K": 0.421, "300 K": 0.441, "400 K": 0.466, "500 K": 0.479, "600 K": 0.487}}, "dielectric_response": {"method": "Perturbation theory in r²SCAN+rVV10 by our DFT code, on a shifted 2×2×2 mesh, with the ions' part from the harmonic modes at Γ. One soft mode can dominate that part in a cell.", "known_error": "These weren't checked against measurements, and defect levels in a quenched cell's gap can inflate them. In 16 cells the electronic constant was a median 7% above that of a method in VASP, and the static one 11%.", "electronic_dielectric_constant": 8.3, "static_dielectric_constant": 9.99, "mean_born_charges_e": {"H": -0.55, "Si": 0.4}}, "run_times": ["r²SCAN+rVV10 relaxation, perturbation theory with a field and Allen–Feldman sums in our DFT code (143 atoms): 2,298 s on 16 vCPUs (AMD EPYC)."]}